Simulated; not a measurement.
{"formula": "Ca2ZrVO6", "space_group": "C2/m", "property": "relaxed structure and formation energy", "method": {"name": "r²SCAN+U (U = 1 eV on V)", "program": "dft", "known_error": "On oxides and halides with a U in our tests, it missed measured formation enthalpies by 0.03 eV per atom and volumes by 1% on average. Its competing phases and elements may have used any of our builds. Put on one zero, their energies agreed within 0.13 meV per atom in nine of ten, but about one magnetic run in fifty ended in another state."}, "notes": ["A learned potential took the relaxation's first steps, and DFT finished it. No distortion of lower symmetry was looked for, except any that an order of spins or orbitals brings, so the crystal may be unstable against one.", "The hull is built from a list of measured and predicted phases of these elements, in the same method. Most of those were relaxed by a learned potential and then loosely by DFT, which in a few left the potential's cell as it was.", "The energies of the metals with a U, and of O₂, F₂ and Cl₂, each have a shift that is fitted to measured formation enthalpies.", "A label such as O1 counts that element's sites, in the structure's order.", "Our list of phases has no other structure of this formula, so none was compared.", "Its gap is called direct or indirect in the zone of the magnetic cell, which is twice as large as the crystal's primitive cell and folds its bands.", "In our tests on six oxides and oxyhalides of Ti or V with one d electron, the gap in r²SCAN with a U was 0.1 to 0.7 eV too narrow in three, but about 0.8 too wide in the three whose measured gaps are only 0.1 to 0.2 eV.", "r²SCAN+U can choose the wrong magnetic order, or give one to a crystal that really has none.", "A U can give moments to a compound with one d electron that really has none, as it does the metal SrVO₃, and VO₂, whose ions really pair."], "caution": "Some of these results are doubtful; see the notes after them.", "values": {"formation_energy_eV_per_atom": -3.274, "energy_above_hull_meV_per_atom": 40, "band_gap_eV": 1.02, "gap_is_direct": false, "least_direct_gap_eV": 1.04, "density_g_per_cm3": 4.43, "volume_Å3_per_atom": 11.94, "magnetic_order": "antiferromagnetic", "kind_of_order_is_decided_in_this_method": true, "net_moment_μB_per_formula_unit": 0.0, "dimensions_of_bonding": 3, "is_polar": false, "nearest_neighbours_Å": {"V–O": 1.89, "Zr–O": 2.07, "Ca–O": 2.36}, "neighbours": {"Ca": "12 O (5 at 2.36 to 2.42 and 7 at 2.87 to 3.21 Å) [distorted CaO₁₂ cuboctahedron]", "Zr": "6 O (4 at 2.07 and 2 at 2.11 Å) [ZrO₆ octahedron]", "V": "6 O (2 at 1.89 and 4 at 1.96 Å) [VO₆ octahedron]", "O1": "1 V at 1.89 Å, 1 Zr at 2.11 Å and 3 Ca (1 at 2.36 and 2 at 2.87 Å)", "O2": "1 V at 1.96 Å, 1 Zr at 2.07 Å (V–O–Zr 156°) and 4 Ca (2 at 2.41 to 2.42 and 2 at 3.09 to 3.14 Å)"}, "shortest_distances_of_other_pairs_Å": {"Ca–V": 3.28, "Ca–Zr": 3.29, "Ca–Ca": 3.79, "Zr–V": 3.84}, "lowest_mixture_of_other_formulas": [{"formula": "CaVO3", "space_group": "P2_1/c", "share_of_atoms": 0.5, "formation_energy_eV_per_atom": -2.946, "structure_is_from": "the Materials Project"}, {"formula": "CaZrO3", "space_group": "Pnma", "share_of_atoms": 0.5, "formation_energy_eV_per_atom": -3.683, "structure_is_from": "the Materials Project"}], "energy_above_that_mixture_meV_per_atom": 40}, "structure": {"cell": {"a": 9.452, "b": 5.589, "c": 5.56, "beta": 125.61}, "sites": [["Ca", "4i", 0.2485, 0, 0.7282], ["Zr", "2a", 0, 0, 0], ["V", "2d", 0, 0.5, 0.5], ["O", "4i", 0.2656, 0, 0.1681], ["O", "8j", 0.0545, 0.2556, 0.3117]], "relaxed_in": "r²SCAN+U (U = 1 eV on V)", "before_relaxation": {"source": "a calculated one from the Alexandria database", "space_group": "C2/m", "cell": {"a": 9.573, "b": 5.665, "c": 5.617, "beta": 125.53}, "sites": [["Ca", "4i", 0.2487, 0, 0.7264], ["Zr", "2a", 0, 0, 0], ["V", "2d", 0, 0.5, 0.5], ["O", "4i", 0.2648, 0, 0.1642], ["O", "8j", 0.0565, 0.2554, 0.3135]]}}, "notes_on_the_results": {"notes": ["Through its 12 O, Ca shares faces with 6 Ca, 4 Zr and 4 V, and corners with 12 Ca. Through its 6 O, Zr shares faces with 8 Ca, and corners with 6 V. Through its 6 O, V shares faces with 8 Ca, and corners with 6 Zr.", "The formation energy is relative to fcc Ca, ω-Zr (not its usual form), V's fitted energy and O₂'s fitted energy.", "Occupations of the d shells' natural orbitals, out of 1 for each spin, with U = 1 eV on V: V, majority 0.98, 0.36, 0.30, 0.22, 0.21 and minority 0.32, 0.29, 0.18, 0.17, 0.12.", "The electrons with a U may settle in several states, and this is the lowest that a search found in this cell."]}, "run_times": {"relaxation_and_ground_state": ["The learned potential PET-OMat, first guess at the structure, which DFT may not use (10 atoms): 9 s on 4 vCPUs (AMD EPYC).", "r²SCAN+U single point, 9 runs: from 10 s (10 atoms, 144 k-points, light settings) to 18 s (20 atoms, 24 k-points, spin-polarised, light settings) on 4 vCPUs (AMD EPYC), summing to 2.3 min.", "r²SCAN+U single point, 8 runs (spin-polarised): from 13 s (20 atoms, 81 k-points, light settings) to 39 s (20 atoms, 192 k-points) on 16 vCPUs (AMD EPYC), summing to 2.5 min.", "r²SCAN+U search for the lowest filling of the orbitals, 2 runs (spin-polarised, light settings): 11 s (20 atoms, 12 k-points) and 27 s (10 atoms, 3×3×3 k-mesh) on 4 vCPUs (AMD EPYC).", "r²SCAN+U relaxation (10 atoms, 144 k-points, spin-polarised, 6 steps): 17 s on 16 vCPUs (AMD EPYC).", "r²SCAN+U single point with band energies, 2 runs (20 atoms, 192 k-points, spin-polarised): 40 s (bands at 50 k-points) and 55 s (bands at 147 k-points) on 16 vCPUs (AMD EPYC).", "Together these used 82 vCPU-minutes."]}}